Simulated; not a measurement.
{"formula": "PbC12N4H10Br2", "space_group": "P-1", "property": "point defect", "of": {"defect": "C vacancy", "site": ["C", "2i", 0.0929, 0.3061, 0.876]}, "method": {"name": "r²SCAN+rVV10 supercell at one k-point, searched from several starting structures in PBEsol, corrected for its size, and set against HSE06's band edges", "program": "VASP 6.6.1, with our DFT code for the band edges and the permittivity, and pydefect 0.10.1 for the correction"}, "notes": ["Only the nearest neighbours are listed, so longer bonds may be left out. In such a compound of Pb, HSE06's gap may be too wide as well as too narrow, and the levels' depths err with it. The edges' error also passes into the formation energies of charged states, and of those with a shallow or localised carrier."], "caution": "Some of these results are doubtful; see the notes after them.", "values": {"host_band_gap_eV": 2.5, "stable_charges": [0], "transition_levels": [], "formation_energy_with_fermi_level_at_valence_band_top_eV": {"0": -0.16}, "formation_energy_with_fermi_level_in_mid_gap_eV": -0.16, "growth_for_these_energies": {"chemical_potentials_from_elements_at_0_K_eV": {"C": 0.0}, "in_equilibrium_with": ["the phases into which the crystal would decompose, in its place", "elemental C", "solid C₃H₆N₆"]}}, "structure": {"cell": {"a": 4.106, "b": 9.303, "c": 10.614, "alpha": 108.6, "beta": 94.8, "gamma": 91.84}, "sites": [["Pb", "1a", 0, 0, 0], ["C", "2i", 0.0389, 0.4074, 0.8062], ["C", "2i", 0.0929, 0.3061, 0.876], ["C", "2i", 0.1729, 0.6383, 0.3114], ["C", "2i", 0.2418, 0.5304, 0.3823], ["C", "2i", 0.2452, 0.8805, 0.2795], ["C", "2i", 0.3155, 0.7867, 0.3551], ["N", "2i", 0.0463, 0.8351, 0.1653], ["N", "2i", 0.4851, 0.5581, 0.4728], ["H", "2i", 0.088, 0.425, 0.3542], ["H", "2i", 0.1579, 0.5209, 0.8421], ["H", "2i", 0.2541, 0.3376, 0.9684], ["H", "2i", 0.3534, 0.9959, 0.3086], ["H", "2i", 0.4804, 0.8258, 0.446], ["Br", "2i", 0.4489, 0.7902, 0.8299]], "relaxed_in": "r²SCAN+rVV10", "starting_structure": "a measured one from the Crystallography Open Database"}, "ground_state": {"method": "r²SCAN+rVV10", "program": "our DFT code", "energy_above_hull_meV_per_atom": 253, "magnetic_order": "none"}, "notes_on_the_results": {"notes": ["From another starting structure this defect rearranged the whole cell, so a lower form exists, its energies are upper limits, and its levels may be wrong.", "Its formation energy is below zero at every Fermi level, so either the crystal takes up this defect in bulk, or a competing phase that would limit it isn't listed.", "Charges from +2 to −2 were calculated, in a supercell of 87 atoms whose images lie 10.3 Å apart. There, at one mean-value k-point, away from Γ, VASP relaxed 17 defect structures with PBEsol, and then, with r²SCAN+rVV10, the best at each charge that the defect held. A relaxation stops, often at its first step in the second functional, once it is predicted to gain under 4 meV more in the first or 8 meV in the second, and that gain is counted. One that runs out of steps may have up to 50 meV left. The size correction (after Kumagai and Oba) uses a static permittivity of 4.2 to 9.0 by axis. Of three sites it is on the one that is lowest at a charge of 0, by 0.03 and 2.08 eV in PBEsol. Its other charges were started only there, and on another site its levels may differ. Of the six sites that C has, only three were calculated.", "Aligned by the mean electrostatic potential, HSE06's valence-band top lies 0.35 eV below r²SCAN+rVV10's, and its conduction-band bottom 0.39 eV above r²SCAN+rVV10's, whose gap is 1.76 eV with the supercell's settings. These values leave out spin–orbit coupling, which narrows the ground state's gap by 0.03 eV. Unless it is said below, a deep level stays put while those edges move, so its depth changes by that edge's shift.", "The defect is neutral at every Fermi level, with no level in the gap.", "At a charge of 0, one N atom nearby moves 1.0 Å towards the site, and then has 1 H at 1.02 Å.", "By these energies the crystal can't form from Br₂, H₂ and N₂ at 1000 K and 1 bar (−1.08 eV for Br, −0.71 eV for H and −1.03 eV for N), so, of the growths that its competing phases allow, the one that needs the least of those gases is taken, whether or not it is the best. These energies put the crystal 253 meV per atom above its competing phases of other formulas, so it is taken as level with them, which narrows the chemical potentials' range or fixes them.", "With the Fermi level at the valence-band top, the formation energy is 4.28 eV at a charge of +2, 3.05 eV at +1, 4.67 eV at −1 and 7.49 eV at −2. By these runs those charges are never stable, and in a larger cell the defect may not keep them.", "No growth is in equilibrium with so unstable a crystal. Its own atoms' chemical potentials are on average 0.25 eV higher than those that are used, and one element's may be many times that, which would shift the formation energies, but not the levels.", "The remaining notes are on the crystal's structure and ground state.", "Spin–orbit coupling narrows the gap in r²SCAN+rVV10 little, if at all. In our tests on such compounds of Pb, Bi or Po, that gap was typically 20 to 30% narrower than HSE06's, which may itself be too wide."], "on_the_method": {"known_error": "This sort of defect wasn't checked systematically, but donors' levels deeper than 0.1 eV were 0.4 eV from measured ones on average, and anion vacancies' 0.6 eV; formation energies were 0.5 eV off for Schottky and Frenkel pairs, nearly all in halides, and a like calculation of neutral oxygen vacancies was 0.8 eV off."}}, "run_times": {"this_property": ["Our DFT code, r²SCAN single point, 2 runs (29 atoms): 8 s (30 k-points) and 11 s (120 k-points) on 16 vCPUs (AMD EPYC).", "Our DFT code, r²SCAN single point with band energies, 3 runs (29 atoms, 30 k-points): from 6 s (bands at 23 k-points) to 15 s (bands at 15 k-points) on 16 vCPUs, summing to 33 s.", "Our DFT code, HSE06 single point with band energies (29 atoms, 30 k-points, bands at 3 k-points): 6.4 min on 16 vCPUs (Intel Xeon).", "Our DFT code, r²SCAN single point with band energies (29 atoms, 63 k-points, bands at 4 k-points): 8 s on 16 vCPUs (AMD EPYC).", "Our DFT code, r²SCAN DFPT Γ-point phonons, permittivity and Born charges with their ground state (29 atoms, 48 k-points, further k-points of its own for the field's response): 1.9 min on 16 vCPUs (Intel Xeon).", "pydefect, finite-size charge corrections, 16 runs: 2 to 3 s each on 4 vCPUs (AMD EPYC), summing to 38 s.", "Its runs, timed or not, include those on the perfect crystal, and any on an element, but not those behind its hull of competing phases."]}}